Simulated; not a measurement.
{"formula": "NbS3", "space_group": "P2_1/c", "property": "point defect", "of": {"defect": "Br on S's site", "site": ["S", "4e", 0.1328, 0.0729, 0.9184]}, "method": {"name": "HSE06 supercell at one k-point, with the atoms held where r²SCAN+rVV10 left them after a search in PBEsol, and corrected for its size", "program": "VASP 6.6.1, with our DFT code for the band gap and the permittivities, our DFT code for the search for higher spins, and pydefect 0.10.1 for the correction"}, "notes": ["Only the nearest neighbours are listed, so longer bonds may be left out."], "caution": "The crystal's structure or ground state is in some doubt; see the notes after the results.", "values": {"host_band_gap_eV": 1.1, "stable_charges": [1, 0, -1], "transition_levels": [{"charges": "+1/0", "above_valence_band_eV": null, "below_conduction_band_eV": null}, {"charges": "0/-1", "above_valence_band_eV": 0.61, "below_conduction_band_eV": 0.49}]}, "structure": {"cell": {"a": 6.755, "b": 4.995, "c": 18.222, "beta": 90.07}, "sites": [["Nb", "4e", 0.0973, 0.1346, 0.1723], ["Nb", "4e", 0.3508, 0.6351, 0.3231], ["S", "4e", 0.1144, 0.6348, 0.2184], ["S", "4e", 0.1328, 0.0729, 0.9184], ["S", "4e", 0.1324, 0.6701, 0.9219], ["S", "4e", 0.3661, 0.135, 0.272], ["S", "4e", 0.3763, 0.1646, 0.5928], ["S", "4e", 0.3772, 0.5673, 0.5937]], "relaxed_in": "r²SCAN+rVV10", "starting_structure": "a calculated one from the Open Quantum Materials Database"}, "ground_state": {"method": "r²SCAN+rVV10", "program": "our DFT code", "energy_above_hull_meV_per_atom": 21, "magnetic_order": "none"}, "notes_on_the_results": {"notes": ["Charges from +1 to −1 were calculated, in a supercell of 128 atoms whose images lie 12.1 Å apart. There, at one mean-value k-point, away from Γ, VASP relaxed eleven defect structures with PBEsol, and then, with r²SCAN+rVV10, the best at each charge that the defect held. A relaxation stops, often at its first step in the second functional, once it is predicted to gain under 4 meV more in the first or 8 meV in the second, and that gain is counted. One that runs out of steps may have up to 50 meV left. The size correction (after Kumagai and Oba) uses a static permittivity of 6.5 to 13.2 by axis. Of three sites it is on the one that is lowest at a charge of +1, by 0.18 and 0.86 eV in PBEsol. Its other charges were started only there, and on another site its levels may differ. Of the six sites that S has, only three were calculated.", "VASP then ran HSE06 on three of the defect's structures and on the perfect cell, with the atoms held. Those are the states that were stable in r²SCAN or might become so, and the hybrid hasn't tested any other charge. The valence-band top is the perfect cell's highest level, moved by r²SCAN's step from its k-point to the true top, and the gap of 1.1 eV is HSE06's by our DFT code.", "As the Fermi level rises through the gap, the defect's charge goes from +1 to 0, then −1. (0/−1) lies 0.61 eV above the valence-band top and 0.49 eV below the conduction-band bottom.", "At a charge of +1, it has 2 Nb at 2.73 Å and 3 S at 2.74 to 3.31 Å, where S had 2 S at 2.01 to 3.34 Å and 2 Nb at 2.50 Å, and lies 0.4 Å off the site. At a charge of 0, with one unpaired electron and 70% of the atoms' spin on two Nb, it has 2 Nb at 2.75 Å and 3 S at 2.76 to 3.25 Å, where S had 2 S at 2.01 to 3.34 Å and 2 Nb at 2.50 Å, and lies 0.4 Å off the site. At a charge of −1, it has 2 Nb at 2.74 Å and 3 S at 2.75 to 3.30 Å, where S had 2 S at 2.01 to 3.34 Å and 2 Nb at 2.50 Å, and lies 0.4 Å off the site.", "Where a closed shell's last filled and first empty orbitals lay close in energy and were at least partly localised, our DFT code relaxed it in r²SCAN+rVV10 both without spin and as a triplet. For the charge of +1, where they lay 0.22 eV apart, the triplet puts a hole into the valence band, and so isn't counted as a state of the defect; its total energy is 0.03 eV higher than the closed shell's. With the true, wider gap the defect might hold such a triplet, so the spin at +1 is unsure in r²SCAN+rVV10. Our DFT code then ran HSE06 on both spins, each held at its own structure in r²SCAN+rVV10. In HSE06 the triplet at +1 is 0.08 eV higher than the closed shell. That is too near for HSE06 to settle the spin. At the closed shell's structure instead, the triplet lies 0.30 eV higher than the closed shell. No state with opposed spins and no net moment was sought.", "At a charge of −1 the extra electrons spread widely from each of the search's usual starting structures that settled in PBEsol, whose conduction band lies too low. So three distorted starting structures were relaxed again at a k-point where that band lies 0.27 eV higher. The lowest structure that kept those electrons localised was relaxed in r²SCAN+rVV10 at the usual k-point, and kept them there too.", "At one or more charges, the potentials at the distant atoms, on which the correction for the supercell's size is aligned, disagree among themselves. So that correction is unusually uncertain there, and the values that it's likeliest to spoil aren't given.", "The remaining notes are on the crystal's structure and ground state.", "The crystal lies 21 meV per atom above another structure of this formula, one from the Materials Project in space group P2_1/m.", "In r²SCAN+rVV10, a gap as narrow as this crystal's is often half the real one, or less."], "on_the_method": {"known_error": "Twenty donors' levels were 0.13 eV from measured ones on average, but the eight deeper than 0.1 eV were 0.3 off and the worst 1.2."}}, "run_times": {"this_property": ["Our DFT code, r²SCAN single point (32 atoms, 16 k-points): 17 s on 4 vCPUs (AMD EPYC).", "Our DFT code, r²SCAN single point (32 atoms, 60 k-points): 17 s on 16 vCPUs (AMD EPYC).", "Our DFT code, r²SCAN single point with band energies, 3 runs (32 atoms, 40 k-points): from 16 s (bands at 9 k-points) to 35 s (bands at 97 k-points) on 16 vCPUs (AMD EPYC), summing to 74 s.", "Our DFT code, HSE06 single point with band energies (32 atoms, 24 k-points, bands at 2 k-points): 5.5 min on 32 vCPUs (AMD EPYC).", "Our DFT code, r²SCAN single point with band energies (32 atoms, 36 k-points, bands at 4 k-points): 10 s on 16 vCPUs (AMD EPYC).", "Our DFT code, r²SCAN DFPT Γ-point phonons, permittivity and Born charges with their ground state (32 atoms, 60 k-points, further k-points of its own for the field's response): 9.7 min on 16 vCPUs (AMD EPYC).", "pydefect, finite-size charge corrections, 17 runs: 2 to 5 s each on 4 vCPUs, summing to 52 s.", "Our DFT code, r²SCAN+rVV10 relaxation of a supercell's atoms, to compare its spins, 2 runs (128 atoms, 1 k-point): 2.8 min (3 steps) and 10 min (spin-polarised, 4 steps) on 4 vCPUs (Intel Xeon).", "Our DFT code, HSE06 single point of a supercell, to compare its spins, 3 runs (128 atoms, 1 k-point): from 5.4 min to 21 min (spin-polarised) on 4 vCPUs (Intel Xeon), summing to 38 min.", "Its runs, timed or not, include those on the perfect crystal, and the semilocal search for the defect's structures."]}}